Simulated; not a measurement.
{"formula": "Ba2TiOF6", "space_group": "Cc", "property": "second-order optical susceptibility", "method": {"name": "r²SCAN perturbation theory to third order, for the electrons at low frequency with the ions held", "program": "The DFT code, with our own scripts for the figures over directions", "known_error": "In our tests on 17 crystals with gaps over 1.5 eV in r²SCAN, a main entry was typically 15% from the one measured with infrared light and at worst 3 times it, in NaNO₂, and small entries were far rougher."}, "notes": ["The response has local fields but no excitons, and keeps r²SCAN's own gap, which is about 4.5 eV on its k-mesh, though a mesh can miss the band edges.", "d is half of χ⁽²⁾, in Voigt's notation with x along a, y along b and z normal to both. Symmetry, and Kleinman's at low frequency, gives the entries that aren't listed, and all change sign in the inverted crystal.", "A powder's d is Kurtz and Perry's root mean square over orientations, which ignores phase matching. The largest d is a size, without its sign.", "Miller's ratio is the powder's d over the cube of the mean linear susceptibility.", "The remaining notes are on the crystal's structure and ground state.", "In a wide-gap oxide of Ti, V, Nb, Ta, Mo or W, the gap in r²SCAN is typically 0 to 15% below the measured edge of absorption, by our tests."], "values": {"powder_d_pm_per_V": 4.09, "largest_d_with_pump_and_harmonic_polarised_alike_pm_per_V": 8.39, "light_polarised_for_that_d": "along c", "d_pm_per_V": {"d33": -5.51, "d11": 2.88, "d13": 2.66, "d31": -2.16, "d32": -1.03, "d12": 0.88}, "refractive_indices_for_light_polarised": {"at θ = 53° from z and φ = 0° from x": 1.602, "along b": 1.608, "along c": 1.753}, "miller_ratio_pm_per_V": 0.774}, "structure": {"cell": {"a": 11.411, "b": 9.306, "c": 7.224, "beta": 126.73}, "sites": [["Ba", "4a", 0, 0.1203, 0], ["Ba", "4a", 0.2027, 0.3265, 0.655], ["Ti", "4a", 0.3767, 0.0063, 0.569], ["O", "4a", 0.3723, 0.0632, 0.7934], ["F", "4a", 0.0018, 0.1456, 0.3719], ["F", "4a", 0.0584, 0.4053, 0.1771], ["F", "4a", 0.1872, 0.0863, 0.8903], ["F", "4a", 0.2814, 0.1823, 0.3906], ["F", "4a", 0.3165, 0.4585, 0.0477], ["F", "4a", 0.4769, 0.1687, 0.209]], "relaxed_in": "r²SCAN", "starting_structure": "a measured one from the Crystallography Open Database"}, "ground_state": {"method": "r²SCAN", "program": "dft", "energy_above_hull_meV_per_atom": 7, "magnetic_order": "none"}, "run_times": {"this_property": ["r²SCAN DFPT Raman tensors and χ⁽²⁾ with their ground state (20 atoms, 3×3×3 k-mesh, further k-points of its own for the field's response): 83 s on 16 vCPUs (AMD EPYC)."]}}